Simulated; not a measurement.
{"material": "amorphous In₂O₃ on Si", "family": "amorphous insulators on silicon, germanium and other cubic channels", "design": {"channel": "Si", "host": "In", "guest": null, "share": 0.2, "nitrogen": 0}, "what": "one periodic stack of amorphous In₂O₃ and Si(001), with two interfaces", "formula": "In52O94Si88", "method": "A stack is periodic, with two abrupt interfaces on Si(001), and has no native oxide, interlayer, hydrogen or fixed charge. The insulator has just enough extra anions to take the electrons of the faces' cut bonds. The insulator was melted and quenched between the faces by the learned potential PET-MAD, with every mass set to 25 u, under restraints that keep the channel whole, its back bonds free of anions, the anions apart and the film unpolarised. Then r²SCAN relaxed it for up to about eight steps at one k-point, with the channel's inner planes held, and lined up the two sides by the potentials at their atoms. The insulator's edges are medians over 6 cells of the glass alone, which PET-MAD quenched and r²SCAN relaxed. They are from PBE0 with 1/ε∞ of exact exchange, in one snapshot of PET-MAD's zero-point and 300 K vibrations. The channel's edges are HSE06's at r²SCAN's lattice, with the valence edge raised as spin–orbit coupling raises r²SCAN's. The code is our DFT code, but for the channel's lattice and spin–orbit shift and the glass's ε∞, which are VASP's.", "check_against_measurements": {"summary": "This method failed its check, against internal photoemission from one group on 12 channels and photoemission from seven groups on silicon. Between channels, a change in the insulator's conduction edge over the channel's valence edge was 0.68 eV off (root mean square), where 0.5 was allowed and predicting no change gives 0.70. A change of insulator was 0.69 eV off for electrons, against 0.64, and 0.87 for holes, against 0.92. Without silica, both were about twice as far off as predicting no change. Against internal photoemission, the conduction edges of insulators other than silica lay 0.5 eV too low on silicon, on average, and 0.5 eV too high on germanium. Barriers for holes were 0.7 eV too high on average, and Al₂O₃'s and HfO₂'s on silicon 0.9 to 2.3 eV too high. Nine of the alloy channels weren't compared, SiGe among them. The channel's gap, which the barrier for electrons subtracts, is unchecked, as are the density, the permittivity and the bonds.", "properties": {}}, "caveats": ["The potential feels no long-range field, and it sets where the ions near the interface end up, and so the interface's dipole. Melting eight pairs again in r²SCAN moved their mean barriers by up to 0.7 eV, and the standard errors leave that out.", "A stack has a gap if r²SCAN gives it over 0.3 eV at its one k-point. The others are averaged in, and the mean is unsound if they are the majority.", "By our own rule, a cell is partly crystallised if its cations' strongest Bragg peak is over half a perfect crystal's. Glassy ones have 0.15 to 0.4 of it, and some lie between.", "The hybrid's gaps of these glasses can miss those of real films by about 2 eV either way. Silica's is 9.9 eV against a measured 8.9 (Afanas'ev and Stesmans, 2000)."], "this_stack": {"electron_barrier_ev": -1.364, "hole_barrier_ev": 2.6, "r2scan_gap_at_one_k_point_ev": 0.397}, "mean_of_all_stacks": {"electron_barrier_ev": null, "hole_barrier_ev": null, "percent_with_a_gap": 20.0}, "partly_crystallised": false, "strongest_bragg_peak_of_the_cations": 0.224, "mean_atom_of_the_channel_faces": {"bonds_to_insulator_anions": 2.062, "bonds_to_insulator_cations": 0.0, "bonds_along_the_face": 0.0, "share_with_under_four_bonds": 0.0}, "largest_force_left_ev_angstrom": 0.067, "quench_ps": 13.8, "structure_from_learned_potential": {"lattice_angstrom": [[10.88, 0.0, 0.0], [0.0, 10.88, 0.0], [0.0, 0.0, 33.178]], "sites_fractional": [["Si", 0.0076, 0.016, 0.4107], ["Si", 0.2165, 0.2227, 0.4139], ["Si", 0.9753, 0.4684, 0.4124], ["Si", 0.2577, 0.7672, 0.4113], ["Si", 0.4774, 0.9662, 0.4173], ["Si", 0.7614, 0.2651, 0.4103], ["Si", 0.5164, 0.5243, 0.4135], ["Si", 0.7428, 0.7173, 0.417], ["Si", 0.1211, 0.3674, 0.3701], ["Si", 0.3741, 0.1197, 0.3748], ["Si", 0.1214, 0.8776, 0.369], ["Si", 0.3711, 0.6251, 0.3707], ["Si", 0.6184, 0.3766, 0.3707], ["Si", 0.871, 0.1256, 0.3685], ["Si", 0.6305, 0.87, 0.375], ["Si", 0.8778, 0.6194, 0.3711], ["Si", 0.9969, 0.2484, 0.3274], ["Si", 0.2511, 0.0012, 0.3291], ["Si", 0.9989, 0.7484, 0.3292], ["Si", 0.248, 0.4976, 0.3298], ["Si", 0.4955, 0.247, 0.3306], ["Si", 0.7462, 0.9962, 0.3298], ["Si", 0.5017, 0.7502, 0.3301], ["Si", 0.7482, 0.4984, 0.3289], ["Si", 0.125, 0.125, 0.2869], ["Si", 0.375, 0.375, 0.2869], ["Si", 0.125, 0.625, 0.2869], ["Si", 0.375, 0.875, 0.2869], ["Si", 0.625, 0.125, 0.2869], ["Si", 0.875, 0.375, 0.2869], ["Si", 0.625, 0.625, 0.2869], ["Si", 0.875, 0.875, 0.2869], ["Si", 0.0, 0.0, 0.2459], ["Si", 0.25, 0.25, 0.2459], ["Si", 0.0, 0.5, 0.2459], ["Si", 0.25, 0.75, 0.2459], ["Si", 0.5, 0.0, 0.2459], ["Si", 0.75, 0.25, 0.2459], ["Si", 0.5, 0.5, 0.2459], ["Si", 0.75, 0.75, 0.2459], ["Si", 0.125, 0.375, 0.2049], ["Si", 0.375, 0.125, 0.2049], ["Si", 0.125, 0.875, 0.2049], ["Si", 0.375, 0.625, 0.2049], ["Si", 0.625, 0.375, 0.2049], ["Si", 0.875, 0.125, 0.2049], ["Si", 0.625, 0.875, 0.2049], ["Si", 0.875, 0.625, 0.2049], ["Si", 0.0, 0.25, 0.164], ["Si", 0.25, 0.0, 0.164], ["Si", 0.0, 0.75, 0.164], ["Si", 0.25, 0.5, 0.164], ["Si", 0.5, 0.25, 0.164], ["Si", 0.75, 0.0, 0.164], ["Si", 0.5, 0.75, 0.164], ["Si", 0.75, 0.5, 0.164], ["Si", 0.125, 0.125, 0.123], ["Si", 0.375, 0.375, 0.123], ["Si", 0.125, 0.625, 0.123], ["Si", 0.375, 0.875, 0.123], ["Si", 0.625, 0.125, 0.123], ["Si", 0.875, 0.375, 0.123], ["Si", 0.625, 0.625, 0.123], ["Si", 0.875, 0.875, 0.123], ["Si", 0.0051, 0.9958, 0.0819], ["Si", 0.2476, 0.253, 0.08], ["Si", 0.0009, 0.5013, 0.0797], ["Si", 0.2469, 0.7511, 0.0798], ["Si", 0.495, 0.0053, 0.0805], ["Si", 0.7486, 0.2514, 0.082], ["Si", 0.5053, 0.4954, 0.0819], ["Si", 0.7516, 0.7481, 0.0835], ["Si", 0.1201, 0.375, 0.0365], ["Si", 0.3762, 0.1346, 0.0367], ["Si", 0.1317, 0.8801, 0.0361], ["Si", 0.3883, 0.6312, 0.0434], ["Si", 0.6346, 0.3776, 0.0383], ["Si", 0.8709, 0.1197, 0.0447], ["Si", 0.6227, 0.8707, 0.0448], ["Si", 0.8756, 0.631, 0.04], ["Si", 0.0055, 0.2203, 0.0013], ["Si", 0.2337, 0.0326, 0.993], ["Si", 0.9709, 0.7836, 0.999], ["Si", 0.2477, 0.4503, 0.9822], ["Si", 0.4763, 0.2951, 0.9976], ["Si", 0.756, 0.9865, 0.004], ["Si", 0.5296, 0.7276, 0.0014], ["Si", 0.74, 0.5225, 0.9963], ["O", 0.0043, 0.2324, 0.7709], ["O", 0.9212, 0.691, 0.7926], ["O", 0.6898, 0.8889, 0.5317], ["O", 0.1138, 0.1207, 0.9939], ["O", 0.1123, 0.1174, 0.4257], ["O", 0.2788, 0.0173, 0.9479], ["O", 0.3173, 0.6578, 0.8012], ["O", 0.7962, 0.4728, 0.955], ["O", 0.5216, 0.1886, 0.7166], ["O", 0.324, 0.6812, 0.6385], ["O", 0.4979, 0.2698, 0.9482], ["In", 0.1843, 0.5018, 0.5768], ["In", 0.1478, 0.2468, 0.7258], ["O", 0.0269, 0.4517, 0.5422], ["O", 0.7882, 0.1341, 0.7248], ["In", 0.1213, 0.0325, 0.6561], ["O", 0.7128, 0.1792, 0.559], ["In", 0.2749, 0.0497, 0.8863], ["O", 0.2961, 0.9291, 0.6556], ["In", 0.6752, 0.2766, 0.506], ["O", 0.4739, 0.8015, 0.9644], ["O", 0.0996, 0.8767, 0.7892], ["O", 0.4057, 0.4256, 0.7762], ["In", 0.9332, 0.3884, 0.9213], ["In", 0.0863, 0.5273, 0.6813], ["In", 0.7911, 0.771, 0.9171], ["O", 0.1907, 0.718, 0.4507], ["In", 0.4849, 0.913, 0.5171], ["In", 0.2983, 0.8338, 0.5978], ["In", 0.2224, 0.787, 0.8331], ["O", 0.2536, 0.1926, 0.78], ["O", 0.6258, 0.625, 0.4207], ["In", 0.7936, 0.568, 0.6732], ["In", 0.9604, 0.3133, 0.6278], ["O", 0.7591, 0.6852, 0.7257], ["O", 0.4704, 0.4829, 0.4567], ["O", 0.6268, 0.8987, 0.7818], ["O", 0.8039, 0.5285, 0.847], ["O", 0.8698, 0.021, 0.8086], ["O", 0.3074, 0.2441, 0.8629], ["In", 0.8988, 0.1038, 0.8687], ["In", 0.3247, 0.3279, 0.6475], ["O", 0.2617, 0.8046, 0.8963], ["O", 0.4591, 0.0962, 0.5408], ["O", 0.7272, 0.1935, 0.8834], ["O", 0.8605, 0.8855, 0.9898], ["O", 0.482, 0.4236, 0.6676], ["In", 0.943, 0.0467, 0.7523], ["O", 0.9145, 0.9023, 0.7082], ["In", 0.9947, 0.5489, 0.8417], ["O", 0.7083, 0.2068, 0.4512], ["In", 0.3709, 0.2622, 0.5428], ["O", 0.4749, 0.1791, 0.6346], ["In", 0.7206, 0.4856, 0.5742], ["In", 0.6713, 0.7722, 0.5831], ["O", 0.5974, 0.9365, 0.6977], ["O", 0.8269, 0.6501, 0.5683], ["O", 0.5488, 0.1255, 0.8081], ["In", 0.4737, 0.5755, 0.8303], ["O", 0.7224, 0.1106, 0.6367], ["O", 0.1216, 0.4457, 0.8089], ["In", 0.4201, 0.262, 0.8098], ["O", 0.7896, 0.4045, 0.6267], ["In", 0.4224, 0.0505, 0.6848], ["In", 0.9102, 0.5802, 0.5082], ["In", 0.9422, 0.8536, 0.8293], ["O", 0.0983, 0.0926, 0.8612], ["O", 0.8657, 0.3688, 0.4218], ["In", 0.5186, 0.9403, 0.8318], ["In", 0.3077, 0.7697, 0.6963], ["In", 0.2057, 0.7336, 0.5119], ["O", 0.7451, 0.3785, 0.783], ["O", 0.3889, 0.4208, 1.0], ["O", 0.2519, 0.2935, 0.4549], ["O", 0.3413, 0.3938, 0.5902], ["O", 0.5265, 0.7563, 0.8531], ["In", 0.7274, 0.3474, 0.8451], ["In", 0.9605, 0.7291, 0.7309], ["In", 0.4911, 0.5955, 0.6371], ["In", 0.1445, 0.669, 0.9214], ["O", 0.2598, 0.9143, 0.5393], ["O", 0.9461, 0.0172, 0.533], ["In", 0.8597, 0.3245, 0.7358], ["In", 0.2381, 0.9992, 0.7709], ["O", 0.057, 0.5102, 0.9005], ["In", 0.5275, 0.4742, 0.7304], ["In", 0.5944, 0.1211, 0.9203], ["O", 0.1863, 0.2232, 0.5365], ["In", 0.5695, 0.0776, 0.5907], ["O", 0.9987, 0.7366, 0.9541], ["O", 0.1656, 0.6913, 0.5763], ["O", 0.3659, 0.8661, 0.4228], ["O", 0.4757, 0.0084, 0.8904], ["In", 0.6286, 0.2649, 0.6669], ["In", 0.4591, 0.549, 0.5153], ["In", 0.8456, 0.0617, 0.5832], ["In", 0.5876, 0.7743, 0.7369], ["O", 0.6276, 0.6217, 0.9872], ["In", 0.6302, 0.0732, 0.7538], ["O", 0.1235, 0.4183, 0.6309], ["O", 0.9341, 0.5185, 0.7221], ["O", 0.3893, 0.5649, 0.8902], ["O", 0.4648, 0.6549, 0.7074], ["In", 0.2358, 0.5255, 0.7656], ["O", 0.369, 0.918, 0.7336], ["O", 0.6864, 0.0484, 0.9672], ["O", 0.9419, 0.2446, 0.9586], ["O", 0.5841, 0.605, 0.7783], ["O", 0.9338, 0.9539, 0.4462], ["O", 0.5302, 0.3866, 0.851], ["O", 0.5232, 0.9956, 0.462], ["O", 0.822, 0.8855, 0.6126], ["O", 0.0095, 0.1386, 0.6106], ["In", 0.4416, 0.7487, 0.9079], ["In", 0.3843, 0.3774, 0.9023], ["In", 0.7706, 0.5739, 0.7833], ["O", 0.1131, 0.0466, 0.7206], ["O", 0.2358, 0.5958, 0.9737], ["O", 0.4083, 0.7353, 0.5158], ["O", 0.2521, 0.1761, 0.6746], ["O", 0.6982, 0.4114, 0.7036], ["O", 0.5044, 0.8869, 0.59], ["O", 0.5578, 0.5925, 0.5735], ["O", 0.2645, 0.5177, 0.5179], ["O", 0.6648, 0.6725, 0.6413], ["In", 0.769, 0.9524, 0.6714], ["O", 0.9855, 0.2843, 0.6889], ["In", 0.1125, 0.2577, 0.8273], ["O", 0.3215, 0.9561, 0.8278], ["O", 0.7678, 0.4463, 0.5158], ["In", 0.9813, 0.7546, 0.5941], ["O", 0.0215, 0.5019, 0.4583], ["O", 0.9995, 0.7517, 0.5204], ["In", 0.138, 0.3815, 0.4948], ["O", 0.1013, 0.9153, 0.6059], ["O", 0.2371, 0.3643, 0.9431], ["O", 0.9359, 0.3005, 0.8624], ["O", 0.0589, 0.7229, 0.8602], ["In", 0.8603, 0.878, 0.4974], ["O", 0.874, 0.9217, 0.8843], ["O", 0.1546, 0.6725, 0.7216], ["O", 0.8027, 0.7225, 0.4623], ["O", 0.9644, 0.6559, 0.6527], ["O", 0.5239, 0.3664, 0.5303], ["In", 0.124, 0.046, 0.5508], ["O", 0.2237, 0.4218, 0.7115]]}, "structure_after_r2scan": {"lattice_angstrom": [[10.88, 0.0, 0.0], [0.0, 10.88, 0.0], [0.0, 0.0, 33.178]], "sites_fractional": [["Si", 0.0099, 0.0176, 0.4104], ["Si", 0.2197, 0.2247, 0.4134], ["Si", 0.9774, 0.4685, 0.4129], ["Si", 0.2594, 0.7669, 0.4099], ["Si", 0.479, 0.9664, 0.416], ["Si", 0.7623, 0.2651, 0.4099], ["Si", 0.5154, 0.525, 0.4117], ["Si", 0.7396, 0.7206, 0.4148], ["Si", 0.1231, 0.3698, 0.37], ["Si", 0.3759, 0.1215, 0.3744], ["Si", 0.121, 0.8776, 0.3681], ["Si", 0.3711, 0.625, 0.3685], ["Si", 0.6189, 0.3756, 0.3695], ["Si", 0.8714, 0.1251, 0.3678], ["Si", 0.63, 0.8714, 0.3732], ["Si", 0.88, 0.6207, 0.3711], ["Si", 0.9981, 0.2495, 0.328], ["Si", 0.252, 0.0019, 0.3295], ["Si", 0.999, 0.7483, 0.3288], ["Si", 0.2476, 0.4974, 0.3289], ["Si", 0.4959, 0.2468, 0.33], ["Si", 0.7469, 0.9967, 0.3292], ["Si", 0.502, 0.751, 0.3297], ["Si", 0.7499, 0.4992, 0.3294], ["Si", 0.125, 0.125, 0.2869], ["Si", 0.375, 0.375, 0.2869], ["Si", 0.125, 0.625, 0.2869], ["Si", 0.375, 0.875, 0.2869], ["Si", 0.625, 0.125, 0.2869], ["Si", 0.875, 0.375, 0.2869], ["Si", 0.625, 0.625, 0.2869], ["Si", 0.875, 0.875, 0.2869], ["Si", 0.0, 0.0, 0.2459], ["Si", 0.25, 0.25, 0.2459], ["Si", 0.0, 0.5, 0.2459], ["Si", 0.25, 0.75, 0.2459], ["Si", 0.5, 0.0, 0.2459], ["Si", 0.75, 0.25, 0.2459], ["Si", 0.5, 0.5, 0.2459], ["Si", 0.75, 0.75, 0.2459], ["Si", 0.125, 0.375, 0.2049], ["Si", 0.375, 0.125, 0.2049], ["Si", 0.125, 0.875, 0.2049], ["Si", 0.375, 0.625, 0.2049], ["Si", 0.625, 0.375, 0.2049], ["Si", 0.875, 0.125, 0.2049], ["Si", 0.625, 0.875, 0.2049], ["Si", 0.875, 0.625, 0.2049], ["Si", 0.0, 0.25, 0.164], ["Si", 0.25, 0.0, 0.164], ["Si", 0.0, 0.75, 0.164], ["Si", 0.25, 0.5, 0.164], ["Si", 0.5, 0.25, 0.164], ["Si", 0.75, 0.0, 0.164], ["Si", 0.5, 0.75, 0.164], ["Si", 0.75, 0.5, 0.164], ["Si", 0.125, 0.125, 0.123], ["Si", 0.375, 0.375, 0.123], ["Si", 0.125, 0.625, 0.123], ["Si", 0.375, 0.875, 0.123], ["Si", 0.625, 0.125, 0.123], ["Si", 0.875, 0.375, 0.123], ["Si", 0.625, 0.625, 0.123], ["Si", 0.875, 0.875, 0.123], ["Si", 0.0056, 0.9953, 0.0818], ["Si", 0.2478, 0.2533, 0.0798], ["Si", 0.0008, 0.5016, 0.0798], ["Si", 0.2459, 0.7512, 0.0797], ["Si", 0.4952, 0.0055, 0.0805], ["Si", 0.7496, 0.2504, 0.0821], ["Si", 0.5071, 0.493, 0.0822], ["Si", 0.7519, 0.748, 0.0835], ["Si", 0.1197, 0.3758, 0.0365], ["Si", 0.3775, 0.136, 0.0363], ["Si", 0.1334, 0.8811, 0.0355], ["Si", 0.3942, 0.635, 0.0453], ["Si", 0.6371, 0.3777, 0.0381], ["Si", 0.8725, 0.1202, 0.0446], ["Si", 0.6238, 0.8721, 0.0449], ["Si", 0.877, 0.6316, 0.0398], ["Si", 0.0072, 0.2202, 0.0017], ["Si", 0.2357, 0.0345, 0.9937], ["Si", 0.9724, 0.7843, 0.9998], ["Si", 0.2461, 0.4516, 0.9824], ["Si", 0.4761, 0.2986, 0.9984], ["Si", 0.7577, 0.9865, 0.0047], ["Si", 0.5325, 0.7279, 0.0016], ["Si", 0.742, 0.5233, 0.9968], ["O", 0.0093, 0.2312, 0.7709], ["O", 0.9182, 0.6962, 0.7926], ["O", 0.6922, 0.8829, 0.5311], ["O", 0.1156, 0.1225, 0.9926], ["O", 0.1153, 0.1191, 0.4233], ["O", 0.283, 0.0176, 0.9486], ["O", 0.3196, 0.6614, 0.8019], ["O", 0.7984, 0.4756, 0.955], ["O", 0.5286, 0.1859, 0.7159], ["O", 0.3251, 0.6769, 0.6363], ["O", 0.4982, 0.2729, 0.949], ["In", 0.1919, 0.5039, 0.5776], ["In", 0.1552, 0.2455, 0.7264], ["O", 0.032, 0.4428, 0.545], ["O", 0.7978, 0.1295, 0.7246], ["In", 0.1273, 0.0281, 0.6574], ["O", 0.714, 0.1744, 0.5585], ["In", 0.2777, 0.0497, 0.8872], ["O", 0.3023, 0.9256, 0.6547], ["In", 0.6805, 0.2754, 0.5065], ["O", 0.4774, 0.8009, 0.9641], ["O", 0.0978, 0.8849, 0.7899], ["O", 0.408, 0.4285, 0.778], ["In", 0.9385, 0.3894, 0.9232], ["In", 0.0805, 0.5102, 0.6857], ["In", 0.7988, 0.7777, 0.9206], ["O", 0.1938, 0.716, 0.449], ["In", 0.4915, 0.9077, 0.5162], ["In", 0.2993, 0.8307, 0.5969], ["In", 0.223, 0.7901, 0.8336], ["O", 0.2591, 0.1925, 0.7806], ["O", 0.6246, 0.6255, 0.4164], ["In", 0.7915, 0.5636, 0.6746], ["In", 0.9716, 0.3172, 0.6248], ["O", 0.7598, 0.6901, 0.7238], ["O", 0.466, 0.4876, 0.4546], ["O", 0.6272, 0.9002, 0.7818], ["O", 0.8048, 0.5267, 0.8446], ["O", 0.8682, 0.0239, 0.81], ["O", 0.3083, 0.2465, 0.8634], ["In", 0.9026, 0.1058, 0.8705], ["In", 0.3283, 0.3217, 0.6445], ["O", 0.2638, 0.8064, 0.8965], ["O", 0.4616, 0.089, 0.5398], ["O", 0.729, 0.1933, 0.8836], ["O", 0.8616, 0.8855, 0.9893], ["O", 0.4823, 0.4197, 0.6664], ["In", 0.9516, 0.0419, 0.7549], ["O", 0.9233, 0.9034, 0.7084], ["In", 0.9944, 0.5506, 0.8424], ["O", 0.71, 0.2084, 0.4508], ["In", 0.3733, 0.2541, 0.5395], ["O", 0.4774, 0.1742, 0.6339], ["In", 0.7237, 0.4876, 0.5762], ["In", 0.6752, 0.7711, 0.5831], ["O", 0.6013, 0.9349, 0.6975], ["O", 0.8355, 0.6495, 0.5695], ["O", 0.5507, 0.1264, 0.8078], ["In", 0.4783, 0.5771, 0.83], ["O", 0.7254, 0.1087, 0.6366], ["O", 0.1232, 0.4467, 0.8107], ["In", 0.424, 0.2639, 0.8112], ["O", 0.7952, 0.4014, 0.6272], ["In", 0.4284, 0.046, 0.6848], ["In", 0.9184, 0.5723, 0.5116], ["In", 0.9385, 0.8534, 0.8301], ["O", 0.1015, 0.0932, 0.8618], ["O", 0.8667, 0.369, 0.4194], ["In", 0.5225, 0.9424, 0.8326], ["In", 0.3069, 0.7638, 0.6952], ["In", 0.204, 0.7322, 0.5107], ["O", 0.7433, 0.3694, 0.7831], ["O", 0.3888, 0.4246, 0.9994], ["O", 0.2555, 0.2931, 0.4546], ["O", 0.3448, 0.3858, 0.5869], ["O", 0.5266, 0.7582, 0.8534], ["In", 0.7294, 0.3465, 0.8455], ["In", 0.9618, 0.7287, 0.7307], ["In", 0.492, 0.5917, 0.6359], ["In", 0.1453, 0.6725, 0.9219], ["O", 0.2565, 0.911, 0.5393], ["O", 0.947, 0.0098, 0.5343], ["In", 0.8621, 0.3199, 0.7365], ["In", 0.2447, 0.9988, 0.771], ["O", 0.0558, 0.5148, 0.9011], ["In", 0.5245, 0.4721, 0.7301], ["In", 0.5966, 0.1246, 0.9216], ["O", 0.1879, 0.2165, 0.5343], ["In", 0.571, 0.0725, 0.5902], ["O", 0.9985, 0.739, 0.9541], ["O", 0.1592, 0.6906, 0.5758], ["O", 0.3665, 0.8673, 0.4193], ["O", 0.4785, 0.0154, 0.89], ["In", 0.631, 0.2647, 0.6658], ["In", 0.4587, 0.5471, 0.5141], ["In", 0.8487, 0.0608, 0.5843], ["In", 0.5873, 0.7744, 0.7372], ["O", 0.6293, 0.6218, 0.9869], ["In", 0.6374, 0.0752, 0.7545], ["O", 0.1366, 0.4204, 0.6319], ["O", 0.9277, 0.5178, 0.7291], ["O", 0.3892, 0.5651, 0.8892], ["O", 0.4674, 0.6533, 0.7059], ["In", 0.2369, 0.5279, 0.7676], ["O", 0.3704, 0.9126, 0.733], ["O", 0.6893, 0.0454, 0.9669], ["O", 0.9397, 0.2432, 0.9592], ["O", 0.5888, 0.604, 0.7774], ["O", 0.9375, 0.9594, 0.4467], ["O", 0.5335, 0.3879, 0.8518], ["O", 0.5257, 0.9914, 0.4606], ["O", 0.8243, 0.8823, 0.6138], ["O", 0.0164, 0.1381, 0.6103], ["In", 0.4423, 0.7458, 0.9083], ["In", 0.385, 0.379, 0.9032], ["In", 0.7764, 0.5673, 0.7805], ["O", 0.1182, 0.0487, 0.7213], ["O", 0.2355, 0.5972, 0.9734], ["O", 0.4078, 0.7342, 0.5137], ["O", 0.256, 0.1742, 0.6743], ["O", 0.6981, 0.4098, 0.704], ["O", 0.507, 0.8821, 0.5891], ["O", 0.5598, 0.5903, 0.5711], ["O", 0.2626, 0.5208, 0.5172], ["O", 0.6679, 0.6617, 0.6387], ["In", 0.7749, 0.9555, 0.673], ["O", 0.9944, 0.3089, 0.6885], ["In", 0.1167, 0.2582, 0.8283], ["O", 0.3249, 0.9567, 0.8279], ["O", 0.772, 0.4442, 0.5177], ["In", 0.9822, 0.7508, 0.6], ["O", 0.0221, 0.4945, 0.4593], ["O", 0.0024, 0.7441, 0.5144], ["In", 0.1416, 0.3775, 0.4959], ["O", 0.1008, 0.91, 0.6081], ["O", 0.2356, 0.3646, 0.9432], ["O", 0.9407, 0.3018, 0.8638], ["O", 0.06, 0.7248, 0.8601], ["In", 0.8638, 0.8741, 0.4968], ["O", 0.8784, 0.9234, 0.8856], ["O", 0.1546, 0.6684, 0.722], ["O", 0.7924, 0.7325, 0.4597], ["O", 0.9648, 0.6466, 0.6568], ["O", 0.5209, 0.3614, 0.5249], ["In", 0.1235, 0.0435, 0.5527], ["O", 0.2282, 0.4208, 0.7148]]}, "definitions": "The barrier for holes is the channel's valence edge less the insulator's, and that for electrons is the insulator's conduction edge less the channel's. By our own rule, the glass's valence edge passes over one filled level for every 20 anions, which in oxides usually puts it 0.2 to 0.7 eV under the highest, and with nitrogen can put it further. Its conduction edge passes over up to as many empty levels that are spread over fewer than ten atoms.", "notes_on_the_results": {"why_null": "Most of this design's stacks have no gap, so charge can cross their interfaces and pin the line-up. The mean barriers are left null, as are those of each stack with no gap."}, "run_times": ["r²SCAN and HSE06 on the channel's crystal in our DFT code (8 atoms): 26 s on 16 vCPUs (Intel Xeon).", "melt, quench and vibrations of the glass with PET-MAD, 6 runs (115 atoms): 1,498 to 3,510 s each on 4 vCPUs (AMD EPYC, Intel Xeon).", "r²SCAN relaxation of the glass in our DFT code, 6 runs (115 atoms): 99 to 531 s each on 16 vCPUs (AMD EPYC, Intel Xeon).", "levels of the glass in our DFT code, once with HSE06 and twice with dielectric-dependent PBE0, 6 runs (115 atoms): 359 to 813 s each on 16 vCPUs (AMD EPYC, Intel Xeon).", "melt and quench of the insulator on the channel with PET-MAD, 10 runs (234 atoms): 618 to 1,409 s each on 16 vCPUs (AMD EPYC, Intel Xeon).", "r²SCAN relaxation of the stack in our DFT code, 10 runs (234 atoms): 127 to 405 s each on 16 vCPUs (AMD EPYC, Intel Xeon)."]}